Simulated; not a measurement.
{"formula": "LaCoAl", "space_group": "C2/m", "property": "plasma frequency and Fermi velocity", "method": {"name": "r²SCAN", "program": "The DFT code and BoltzTraP2 26.3.1", "known_error": "In our tests on 28 metals, its plasma frequencies missed the measured ones by 13% in the median and were mostly too high, most of all in the magnets Fe and FeSn, at 1.7 and 2.6 times the measured."}, "notes": ["BoltzTraP2 interpolated the bands from 3775 irreducible k-points. The sums over the Fermi surface are at 300 K, without spin–orbit coupling. The plasma frequency is Drude's, unscreened. All electrons are taken to have one mean free path λ, which isn't calculated. Correlations that make electrons heavier are left out.", "The remaining notes are on the crystal's structure and ground state.", "r²SCAN puts the magnetic metals Cr, Fe and Co too low in energy beside many of their compounds, so one that has been made can seem unstable, most of all where that element is among its competing phases."], "structure": {"cell": {"a": 11.428, "b": 4.489, "c": 4.924, "beta": 106.82}, "sites": [["La", "4i", 0.1284, 0, 0.3329], ["Co", "4i", 0.1903, 0, 0.8724], ["Al", "4i", 0.4045, 0, 0.1648]], "relaxed_in": "r²SCAN", "starting_structure": "a calculated one from the Alexandria database"}, "values": {"plasma_frequency_eV": 2.74, "rms_fermi_velocity_1e5_m_per_s": 3.01, "resistivity_times_mean_free_path_1e-16_ohm_m2": 22.0, "lowest_plasma_frequency_eV": 2.18, "highest_plasma_frequency_eV": 3.44, "resistivity_times_mean_free_path_along_best_axis_1e-16_ohm_m2": 13.9, "resistivity_times_mean_free_path_along_worst_axis_1e-16_ohm_m2": 33.2}, "ground_state": {"method": "r²SCAN", "program": "dft", "energy_above_hull_meV_per_atom": 52, "magnetic_order": "none"}, "notes_on_the_results": {"notes": ["The plasma frequency is 3.44 eV at 6° from the normal to the ab plane, 2.44 at 6° from a and 2.18 along b, with a root mean square of 2.74. On their own k-mesh, these sums have 0.64 states per eV and atom at the Fermi level.", "The resistivity times λ is 13.9 × 10⁻¹⁶ Ω m² at 4° from c, 29.4 along b and 33.2 at 4° from the normal to the bc plane, with a harmonic mean of 22.0."]}, "run_times": {"this_property": ["r²SCAN single point with band energies, 8 runs (6 atoms, 360 k-points): from 11 s (bands at 320 k-points) to 22 s (bands at 1,887 k-points) on 16 vCPUs (AMD EPYC), summing to 2.1 min.", "BoltzTraP2, band interpolation and Boltzmann transport, 3 runs (6 atoms, 5 bands): from 6 s (208 irreducible k-points) to 12 s (1,429 irreducible k-points) on 4 vCPUs (AMD EPYC), summing to 26 s.", "BoltzTraP2, band interpolation and Boltzmann transport (6 atoms, 5 bands, 3,775 irreducible k-points): 34 s on 32 vCPUs (AMD EPYC).", "Together these used 54 vCPU-minutes."]}}